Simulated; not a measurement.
{"formula": "Co2P3O10", "space_group": "C2/c", "property": "band gap", "method": {"name": "HSE06, without phonons or spin–orbit coupling", "program": "dft", "known_error": "In our tests on 44 magnetic insulators of 3d metals, HSE06 missed the measured gap, mostly an edge of absorption, by 0.7 eV on average, and was usually too wide."}, "notes": ["HSE06 can hold up moments and open a false gap in a compound that is really a metal, as many with one d electron or a mixed valence are.", "Coordinates of k are in the reciprocal axes of the conventional cell.", "The remaining notes are on the crystal's structure and ground state.", "r²SCAN+U can choose the wrong magnetic order, or give one to a crystal that really has none."], "caution": "The crystal's structure or ground state is in some doubt; see the notes after the results.", "structure": {"cell": {"a": 13.455, "b": 7.894, "c": 9.384, "beta": 114.44}, "sites": [["Co", "8f", 0.2634, -0.0451, 0.0111], ["P", "4e", 0, 0.5725, 0.25], ["P", "8f", 0.1856, 0.2322, 0.7511], ["O", "8f", 0.0623, 0.3035, 0.6816], ["O", "8f", 0.0786, 0.472, 0.3846], ["O", "8f", 0.1827, 0.0555, 0.8118], ["O", "8f", 0.2127, 0.2292, 0.6071], ["O", "8f", 0.242, 0.1483, 0.125]], "relaxed_in": "r²SCAN+U (U = 2.3 eV on Co)", "starting_structure": "a calculated one from the Materials Project"}, "values": {"band_gap_eV": 0.17, "gap_type": "indirect, but nearly direct", "valence_top_at": "zone-boundary point k = (0.5, 0.5, −0.5)", "conduction_bottom_at": "zone-boundary point k = (0.5, 0.5, 0)", "least_direct_gap_eV": 0.19, "least_direct_gap_at": "zone-boundary point k = (0.5, 0.5, −0.5)", "sizes_of_the_largest_moments_within_atomic_spheres_μB": {"Co": 2.84}}, "ground_state": {"method": "r²SCAN+U", "program": "dft", "energy_above_hull_meV_per_atom": 53, "band_gap_eV": 0.07, "magnetic_order": "antiferromagnetic"}, "notes_on_the_results": {"notes": ["The remaining notes are on the crystal's structure and ground state.", "The crystal's relaxation moved far from the starting structure.", "Another structure of this formula, one from the Materials Project in space group P2_1/m, lies 26 meV per atom below the crystal."]}, "run_times": {"this_property": ["HSE06 single point with band energies, 3 runs (30 atoms, 18 k-points, spin-polarised): from 96 s (bands at 7 k-points) to 1.8 min (bands at 9 k-points) on 16 vCPUs (AMD EPYC), summing to 5.2 min.", "PBEsol+U single point, 2 runs (30 atoms, 9 k-points, spin-polarised): 12 to 15 s each on 4 vCPUs (AMD EPYC).", "PBEsol+U search for the lowest filling of the orbitals (30 atoms, 9 k-points, spin-polarised, light settings): 93 s on 4 vCPUs (AMD EPYC).", "Together these used 91 vCPU-minutes."]}}